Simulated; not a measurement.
{"formula": "Sr2CdRuO6", "space_group": "C2/m", "property": "Mössbauer parameters", "of": {"nucleus": "99Ru"}, "method": {"name": "r²SCAN", "program": "dft", "known_error": "In our tests its isomer shifts missed 11 measured ones by 0.06 mm/s on average, of a range of 1.9."}, "notes": ["The parameters are for atoms at rest. Velocities are for the γ ray of 89.4 keV. The coupling is eQVzz, for the excited level's tabulated quadrupole moment Q of +231 mb (Stone, IAEA, INDC(NDS)-0833, 2021).", "The hyperfine field rests on the calculated magnetic order, leaves out its orbital and dipolar parts, which can be as large, and isn't given as a value. In our tests on two oxides, with parallel spins, it was 0.9 and 2.9 times the measured one.", "The isomer shift is against Ru metal, from the density at the nucleus by a straight line that is fitted to the measured shifts of 11 sites. Four of those are complex ions, which we calculated in salts of our own choice. We haven't compared this nucleus's calculated couplings with measured ones.", "The gradients are those of the magnetic state, whose order, uneven filling of the orbitals or slight distortion can give a site a gradient or an asymmetry that the structure's symmetry forbids.", "The gradient at Ru depends on how its open d shell is filled, which spin–orbit coupling, left out here, can change. In our tests on four salts of Fe with nearly degenerate d orbitals, the splittings were mostly 1.6 to 3 times too large.", "The remaining notes are on the crystal's structure and ground state.", "Without a U, r²SCAN can turn an insulating oxide or halide with moments into a metal.", "r²SCAN can give a metal moments that are too large, or that the real one lacks, and can choose the wrong order."], "caution": "The crystal's structure or ground state is in some doubt; see the notes after the results.", "structure": {"cell": {"a": 9.847, "b": 5.693, "c": 5.828, "beta": 124.69}, "sites": [["Sr", "4i", 0.2472, 0, 0.7364], ["Cd", "2a", 0, 0, 0], ["Ru", "2d", 0, 0.5, 0.5], ["O", "4i", 0.2744, 0, 0.1875], ["O", "8j", 0.0505, 0.2642, 0.3238]], "relaxed_in": "r²SCAN", "starting_structure": "a calculated one from the Alexandria database"}, "values": {"sites": {"Ru": {"isomer_shift_mm_per_s": 0.3, "quadrupole_coupling_mm_per_s": 0.3, "Vzz_1e21_V_per_m2": 3.92, "asymmetry": 0.46, "Vzz_axis": "at 38° to its shortest bond (to O)", "contact_hyperfine_field_T": null}}}, "ground_state": {"method": "r²SCAN", "program": "dft", "energy_above_hull_meV_per_atom": 21, "magnetic_order": "ferromagnetic"}, "notes_on_the_results": {"notes": ["At Ru the calculation gives a contact hyperfine field of −36.4 T, counted as positive along the crystal's net spin moment.", "By Löwdin's projections, Ru's d orbitals hold 5.89 electrons, and dxy + dx²−y² − (dxz + dyz)/2 − dz² is +0.09, with z along the axis of Vzz. These counts move charge from anions to cations, so they compare only between sites with like neighbours, and to about 0.03 electron. A positive imbalance makes Vzz more positive, but uneven p orbitals, which aren't counted, often outweigh it.", "The remaining notes are on the crystal's structure and ground state.", "The ground state leaves out spin–orbit coupling, which is strong on Ru, and can change or remove the moments, and with them the order and any gap."]}, "run_times": {"this_property": ["r²SCAN single point with electric field gradients, 2 runs (10 atoms, spin-polarised): 79 s (11×11×11 k-mesh) and 2.4 min (3,150 k-points) on 16 vCPUs (Intel Xeon).", "r²SCAN single point (10 atoms, 784 k-points, spin-polarised): 50 s on 16 vCPUs (Intel Xeon).", "Together these used 73 vCPU-minutes."]}}